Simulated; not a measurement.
{"material": "TiAl₂ on Ge(001)", "family": "metallic compounds on silicon and germanium", "design": {"semiconductor": "Ge", "face": "(001)", "contact": "TiAl2"}, "name": "TiAl₂ on Ge(001)", "semiconductor": "Ge", "semiconductor_face": "(001)", "contact": "TiAl2", "contact_structure": "relaxed from COD 1528043", "contact_space_group": "Cmmm", "spin": "none, so any magnetic order is left out", "terminating_element": null, "segregated_element": null, "method": "Periodic cells of alternating semiconductor and contact, each with two interfaces and its own orientation of the contact, which takes the strain. The learned potential PET-MAD chose each cell's endings and arrangement. Our DFT code then relaxed all but the semiconductor's middle in r²SCAN (PAW, 480 eV). A barrier joins r²SCAN's Fermi level to the bulk's HSE06 band edges through the electrostatic potential in that middle, with spin–orbit coupling in the valence edge. It and the interface energy are means of the cell's two interfaces. The interface energy is against the bulk semiconductor and the strained contact, whose strain energy is the learned potential's, at the chemical potentials given, which are in the middle of any range that is left free, and against the pure element for any added atoms. That with no reservoir has each cell at the potentials that favour it least, of those that the two crystals allow. A relaxation has settled once its forces are under 0.12 eV/Å and the next step promises under 0.03 eV, or once they are under 0.35 eV/Å and two steps have gained under 0.03 eV.", "check_against_measurements": {"summary": "This method failed its comparison with measurements on such contacts. Against published barriers of 12 compound contacts on Si and Ge, half of them sputtered nitrides and most with one reading, it was 0.30 eV off (root mean square). The difference between two contacts was 0.36 eV off, which is worse than the 0.26 eV of predicting none, and had the right sign in only 7 of 18 pairs that differ by 0.2 eV or more. Three of the nitrides, including the worst miss, had an amorphous layer at the interface, which the calculation lacks, but it fails without them too. SiGe and interface energies are unchecked. So these values are this method's, and aren't known to be a real contact's.", "properties": {}}, "known_limit": "In the comparison with measurements, six of the seven contacts on Ge whose electron barriers were calculated under 0.35 eV measure 0.49 to 0.60 eV. So a low calculated electron barrier on Ge, or a high one for holes, is probably not a real contact's.", "notes": ["every interface is clean and at 0 K; the search lets the outer 3 to 4 Å of each crystal mix, which for a reactive metal can take up most or all of the contact, as that may be only 11 Å thick", "the search is short and can miss the lowest arrangement, and the barriers have no image lowering or band bending", "the k-mesh is shifted to leave out the zone's centre, so states at a band's very edge aren't sampled; a negative barrier means that the Fermi level lies in the band, and its size is rough", "VASP supplied the band edges' small steps from the k-mesh to the true extrema, and the spin–orbit shift"], "caution": "Some of these results are doubtful; see the notes after them.", "electron_barrier_eV": 0.31, "hole_barrier_eV": 0.34, "hse06_band_gap_eV": 0.65, "interface_energy_J_per_m2": 0.93, "interface_energy_with_no_reservoir_J_per_m2": 1.26, "values_are": "means over the cells", "cells_without_a_result": 0, "barrier_standard_error_eV": 0.07, "barrier_standard_error_is": "from the difference between a cell's two interfaces", "chemical_potentials_against_the_elements_eV": {"Ge": 0.0, "Ti": -0.71, "Al": -0.36}, "cells": [{"contact_face": "(010)", "contact_strains_percent": [2.5, 0.6], "area_angstrom2": 64.4, "formula": "Al37Ge68Ti21", "electron_barrier_eV": 0.15, "hole_barrier_eV": 0.51, "interface_energy_J_per_m2": 0.85, "rough_electron_barriers_at_the_semiconductors_upper_and_lower_faces_from_the_field_in_its_middle_eV": [-0.06, 0.35], "k_mesh": [4, 4, 1], "largest_force_eV_per_angstrom": 0.109, "relaxation_settled": true, "thickest_mixed_layer_angstrom": 0.2, "contact_atoms": 58, "contact_atoms_over_3.6_angstrom_from_the_semiconductors": 40, "structure_from_the_learned_potential": {"lattice_angstrom": [[8.027, 0.0, 0.0], [0.0, 8.027, 0.0], [-4.026, 3.982, 38.621]], "species": ["Al", "Al", "Al", "Al", "Al", "Al", "Al", "Al", "Al", "Al", "Ti", "Ti", "Ti", "Ti", "Al", "Al", "Al", "Ge", "Ge", "Ge", "Ge", "Ti", "Ge", "Ge", "Ge", "Ge", "Ge", "Ge", "Ge", "Ge", "Ge", "Ge", "Ge", "Ge", "Ge", "Ge", "Ge", "Ge", "Ge", "Ge", "Ge", "Ge", "Ge", "Ge", "Ge", "Ge", "Ge", "Ge", "Ge", "Ge", "Ge", "Ge", "Ge", "Ge", "Ge", "Ge", "Ge", "Ge", "Ge", "Ge", "Ge", "Ge", "Ge", "Ge", "Ge", "Ge", "Ge", "Ge", "Ge", "Ge", "Ge", "Ge", "Ge", "Ge", "Ge", "Ge", "Ge", "Ge", "Ge", "Ge", "Ge", "Ge", "Ge", "Ge", "Ge", "Ge", "Ti", "Ti", "Ti", "Ti", "Al", "Al", "Al", "Al", "Al", "Al", "Al", "Al", "Ti", "Ti", "Ti", "Ti", "Al", "Al", "Al", "Al", "Al", "Al", "Al", "Al", "Ti", "Ti", "Ti", "Ti", "Al", "Al", "Al", "Al", "Al", "Al", "Al", "Al", "Ti", "Ti", "Ti", "Ti"], "cartesian_positions_angstrom": [[6.03, 0.013, -15.582], [6.031, 4.024, -15.563], [8.042, 2.014, -15.534], [8.041, 6.034, -15.535], [4.02, 6.034, -15.534], [4.02, 2.015, -15.533], [2.018, 4.025, -15.469], [2.018, 0.012, -15.464], [6.032, 6.083, -13.615], [6.032, 1.968, -13.612], [7.987, 4.023, -13.599], [4.079, 4.025, -13.6], [4.069, 0.012, -13.589], [7.997, 0.009, -13.587], [2.019, 6.032, -13.473], [2.018, 2.022, -13.47], [6.031, 4.027, -11.763], [4.015, 6.057, -11.663], [8.046, 6.055, -11.66], [4.016, 1.995, -11.661], [8.044, 1.992, -11.658], [6.032, 8.037, -11.49], [2.019, 6.015, -10.09], [2.019, 2.02, -10.089], [6.03, 6.012, -9.915], [6.029, 2.029, -9.913], [2.01, 8.031, -8.662], [2.011, 4.018, -8.648], [6.024, 4.021, -8.439], [6.023, 8.032, -8.434], [0.075, 8.032, -7.125], [3.944, 0.003, -7.125], [3.946, 4.016, -7.113], [0.075, 4.018, -7.113], [4.006, 6.028, -5.689], [4.006, 2.004, -5.689], [0.009, 6.029, -5.688], [0.008, 2.006, -5.688], [6.02, 2.007, -4.257], [6.02, 6.02, -4.257], [2.007, 2.007, -4.257], [2.007, 6.02, -4.257], [6.02, 4.013, -2.838], [6.02, 8.027, -2.838], [2.007, 4.013, -2.838], [2.007, 8.027, -2.838], [0.0, 0.0, -1.419], [0.0, 4.013, -1.419], [4.013, 0.0, -1.419], [4.013, 4.013, -1.419], [0.0, 2.007, 0.0], [0.0, 6.02, 0.0], [4.013, 2.007, 0.0], [4.013, 6.02, 0.0], [2.007, 6.02, 1.419], [2.007, 2.007, 1.419], [6.02, 6.02, 1.419], [6.02, 2.007, 1.419], [2.007, 8.027, 2.838], [2.007, 4.013, 2.838], [6.02, 8.027, 2.838], [6.02, 4.013, 2.838], [4.013, 4.013, 4.257], [4.013, 0.0, 4.257], [8.027, 4.013, 4.257], [8.027, 0.0, 4.257], [4.009, 6.02, 5.684], [4.009, 2.006, 5.684], [8.023, 6.02, 5.683], [8.023, 2.006, 5.683], [2.001, 2.003, 7.113], [2.002, 6.016, 7.114], [6.015, 6.016, 7.113], [6.015, 2.003, 7.113], [1.996, 8.022, 8.543], [1.996, 4.009, 8.543], [6.009, 4.009, 8.543], [6.009, 8.022, 8.543], [4.001, 8.015, 9.956], [8.015, 8.015, 9.956], [8.015, 4.002, 9.956], [4.001, 4.002, 9.956], [4.01, 1.992, 11.408], [4.01, 6.005, 11.408], [8.023, 6.005, 11.408], [8.023, 1.992, 11.408], [8.02, 3.992, 13.085], [4.007, 8.006, 13.084], [8.02, 8.006, 13.084], [4.008, 3.992, 13.085], [2.0, 6.0, 13.193], [2.0, 1.987, 13.193], [6.013, 6.0, 13.194], [6.013, 1.987, 13.194], [4.006, 1.987, 15.093], [8.02, 6.0, 15.093], [4.006, 6.0, 15.093], [8.02, 1.987, 15.093], [2.002, 8.006, 15.205], [6.015, 3.993, 15.205], [2.002, 3.993, 15.205], [6.015, 8.006, 15.205], [6.015, 1.986, 17.116], [6.015, 6.001, 17.116], [2.002, 1.986, 17.116], [2.001, 6.0, 17.116], [4.008, 3.994, 17.115], [4.008, 8.008, 17.116], [8.021, 3.994, 17.115], [8.021, 8.008, 17.116], [6.017, 3.992, 18.993], [6.017, 8.006, 18.994], [2.004, 3.992, 18.99], [2.004, 8.006, 18.992], [4.01, 1.985, 19.182], [4.01, 6.002, 19.182], [8.023, 1.985, 19.182], [8.023, 6.002, 19.182], [6.018, 1.985, 21.034], [6.018, 6.002, 21.034], [2.004, 1.986, 21.026], [2.004, 6.0, 21.026], [4.035, 3.993, 21.207], [4.028, 8.006, 21.22], [8.004, 3.993, 21.206], [8.011, 8.006, 21.22]]}, "structure_relaxed_in_r2scan": {"lattice_angstrom": [[8.027, 0.0, 0.0], [0.0, 8.027, 0.0], [-4.028, 3.987, 38.651]], "species": ["Al", "Al", "Al", "Al", "Al", "Al", "Al", "Al", "Al", "Al", "Ti", "Ti", "Ti", "Ti", "Al", "Al", "Al", "Ge", "Ge", "Ge", "Ge", "Ti", "Ge", "Ge", "Ge", "Ge", "Ge", "Ge", "Ge", "Ge", "Ge", "Ge", "Ge", "Ge", "Ge", "Ge", "Ge", "Ge", "Ge", "Ge", "Ge", "Ge", "Ge", "Ge", "Ge", "Ge", "Ge", "Ge", "Ge", "Ge", "Ge", "Ge", "Ge", "Ge", "Ge", "Ge", "Ge", "Ge", "Ge", "Ge", "Ge", "Ge", "Ge", "Ge", "Ge", "Ge", "Ge", "Ge", "Ge", "Ge", "Ge", "Ge", "Ge", "Ge", "Ge", "Ge", "Ge", "Ge", "Ge", "Ge", "Ge", "Ge", "Ge", "Ge", "Ge", "Ge", "Ti", "Ti", "Ti", "Ti", "Al", "Al", "Al", "Al", "Al", "Al", "Al", "Al", "Ti", "Ti", "Ti", "Ti", "Al", "Al", "Al", "Al", "Al", "Al", "Al", "Al", "Ti", "Ti", "Ti", "Ti", "Al", "Al", "Al", "Al", "Al", "Al", "Al", "Al", "Ti", "Ti", "Ti", "Ti"], "cartesian_positions_angstrom": [[6.03, 0.009, -15.599], [6.03, 4.022, -15.585], [8.043, 2.007, -15.564], [8.043, 6.037, -15.564], [4.017, 6.037, -15.563], [4.017, 2.007, -15.564], [2.017, 4.022, -15.5], [2.017, 0.009, -15.482], [6.03, 6.076, -13.628], [6.03, 1.967, -13.629], [7.993, 4.021, -13.652], [4.068, 4.021, -13.652], [4.06, 0.009, -13.595], [8.001, 0.008, -13.595], [2.017, 6.012, -13.532], [2.017, 2.032, -13.532], [6.031, 4.021, -11.774], [3.991, 6.068, -11.673], [8.066, 6.067, -11.673], [3.991, 1.975, -11.672], [8.067, 1.974, -11.672], [6.028, 8.032, -11.482], [2.014, 6.0, -10.043], [2.014, 2.035, -10.042], [6.027, 5.949, -9.937], [6.027, 2.088, -9.938], [2.011, 8.03, -8.635], [2.01, 4.017, -8.602], [6.023, 4.017, -8.395], [6.023, 8.03, -8.502], [0.051, 8.029, -7.133], [3.969, 0.002, -7.133], [3.942, 4.016, -7.075], [0.077, 4.016, -7.076], [4.012, 6.035, -5.682], [4.012, 1.995, -5.682], [0.002, 6.036, -5.682], [0.003, 1.995, -5.682], [6.02, 2.007, -4.257], [6.02, 6.02, -4.257], [2.007, 2.007, -4.257], [2.007, 6.02, -4.257], [6.02, 4.013, -2.838], [6.02, 8.027, -2.838], [2.007, 4.013, -2.838], [2.007, 8.027, -2.838], [0.0, 0.0, -1.419], [0.0, 4.013, -1.419], [4.013, 0.0, -1.419], [4.013, 4.013, -1.419], [0.0, 2.007, 0.0], [0.0, 6.02, 0.0], [4.013, 2.007, 0.0], [4.013, 6.02, 0.0], [2.007, 6.02, 1.419], [2.007, 2.007, 1.419], [6.02, 6.02, 1.419], [6.02, 2.007, 1.419], [2.007, 8.027, 2.838], [2.007, 4.013, 2.838], [6.02, 8.027, 2.838], [6.02, 4.013, 2.838], [4.013, 4.013, 4.257], [4.013, 0.0, 4.257], [8.027, 4.013, 4.257], [8.027, 0.0, 4.257], [4.01, 6.019, 5.69], [4.01, 2.006, 5.69], [8.023, 6.019, 5.69], [8.023, 2.006, 5.69], [2.003, 2.002, 7.121], [2.003, 6.016, 7.121], [6.016, 6.016, 7.121], [6.016, 2.002, 7.121], [2.0, 8.022, 8.553], [2.0, 4.008, 8.552], [6.013, 4.008, 8.552], [6.013, 8.021, 8.553], [4.006, 8.016, 9.976], [8.019, 8.016, 9.976], [8.019, 4.003, 9.973], [4.006, 4.003, 9.973], [4.012, 1.996, 11.39], [4.012, 6.008, 11.389], [8.024, 6.008, 11.389], [8.023, 1.997, 11.39], [8.023, 4.0, 13.039], [4.008, 8.013, 13.042], [8.022, 8.012, 13.042], [4.007, 4.0, 13.039], [2.002, 6.006, 13.178], [2.002, 1.993, 13.178], [6.015, 6.006, 13.18], [6.015, 1.994, 13.179], [4.008, 1.993, 15.081], [8.021, 6.004, 15.081], [4.008, 6.004, 15.081], [8.021, 1.993, 15.081], [2.001, 8.012, 15.191], [6.015, 3.998, 15.197], [2.001, 3.998, 15.195], [6.015, 8.012, 15.193], [6.015, 1.989, 17.11], [6.015, 6.005, 17.11], [2.001, 1.989, 17.111], [2.001, 6.005, 17.111], [4.008, 3.997, 17.116], [4.008, 8.011, 17.116], [8.022, 3.997, 17.116], [8.021, 8.011, 17.116], [6.015, 3.997, 18.965], [6.015, 8.01, 18.969], [2.001, 3.997, 18.971], [2.001, 8.01, 18.977], [4.012, 1.989, 19.174], [4.012, 6.004, 19.174], [8.018, 1.99, 19.174], [8.018, 6.004, 19.174], [6.016, 1.994, 21.037], [6.016, 5.999, 21.037], [2.002, 1.993, 21.03], [2.002, 6.0, 21.03], [4.024, 3.996, 21.222], [4.02, 8.01, 21.229], [8.008, 3.996, 21.222], [8.011, 8.01, 21.229]]}}, {"contact_face": "(001)", "contact_strains_percent": [2.5, -0.3], "area_angstrom2": 96.6, "formula": "Al52Ge96Ti34", "electron_barrier_eV": 0.25, "hole_barrier_eV": 0.4, "interface_energy_J_per_m2": 0.84, "depth_of_the_deepest_atom_whose_bonding_differs_from_the_bulks_angstrom": 4.3, "k_mesh": [4, 2, 1], "largest_force_eV_per_angstrom": 0.087, "relaxation_settled": true, "thickest_mixed_layer_angstrom": 0.3, "contact_atoms": 86, "contact_atoms_over_3.6_angstrom_from_the_semiconductors": 60, "structure_from_the_learned_potential": {"lattice_angstrom": [[8.027, 0.0, 0.0], [0.0, 12.04, 0.0], [-2.02, -4.027, 37.057]], "species": ["Al", "Al", "Al", "Al", "Al", "Al", "Al", "Al", "Al", "Al", "Al", "Al", "Ti", "Ti", "Ti", "Ti", "Al", "Ti", "Al", "Ti", "Ti", "Ti", "Al", "Al", "Ge", "Ge", "Ge", "Ge", "Ge", "Ge", "Ti", "Ge", "Ge", "Ge", "Ge", "Ge", "Ge", "Ge", "Ge", "Ge", "Ge", "Ge", "Ge", "Ge", "Ge", "Ge", "Ge", "Ge", "Ge", "Ge", "Ge", "Ge", "Ge", "Ge", "Ge", "Ge", "Ge", "Ge", "Ge", "Ge", "Ge", "Ge", "Ge", "Ge", "Ge", "Ge", "Ge", "Ge", "Ge", "Ge", "Ge", "Ge", "Ge", "Ge", "Ge", "Ge", "Ge", "Ge", "Ge", "Ge", "Ge", "Ge", "Ge", "Ge", "Ge", "Ge", "Ge", "Ge", "Ge", "Ge", "Ge", "Ge", "Ge", "Ge", "Ge", "Ge", "Ge", "Ge", "Ge", "Ge", "Ge", "Ge", "Ge", "Ge", "Ge", "Ge", "Ge", "Ge", "Ge", "Ge", "Ge", "Ge", "Ge", "Ge", "Ge", "Ti", "Ge", "Ge", "Ge", "Ge", "Ge", "Ge", "Al", "Al", "Ti", "Ti", "Ti", "Al", "Ti", "Al", "Ti", "Ti", "Ti", "Ti", "Al", "Al", "Al", "Al", "Al", "Al", "Al", "Al", "Al", "Al", "Al", "Al", "Ti", "Ti", "Ti", "Ti", "Ti", "Ti", "Ti", "Ti", "Al", "Al", "Al", "Al", "Al", "Al", "Al", "Al", "Al", "Al", "Al", "Al", "Al", "Al", "Al", "Al", "Ti", "Ti", "Ti", "Ti", "Ti", "Ti", "Ti", "Ti", "Al", "Al", "Al", "Al"], "cartesian_positions_angstrom": [[2.009, 4.113, -15.334], [4.011, 2.031, -15.334], [8.035, 2.031, -15.334], [6.023, 11.986, -15.306], [2.009, 11.975, -15.305], [8.024, 5.962, -15.282], [4.022, 5.962, -15.28], [4.017, 10.137, -15.278], [8.026, 10.137, -15.278], [6.023, 4.104, -15.271], [2.01, 8.065, -15.218], [6.023, 8.054, -15.204], [4.04, 0.15, -13.386], [8.01, 0.15, -13.387], [0.06, 3.892, -13.357], [3.962, 3.89, -13.354], [2.011, 1.988, -13.363], [2.012, 6.134, -13.343], [6.025, 2.043, -13.328], [6.026, 6.121, -13.284], [2.009, 9.996, -13.276], [6.022, 9.986, -13.269], [8.039, 8.062, -13.119], [4.012, 8.062, -13.118], [8.012, 5.793, -11.539], [4.038, 5.795, -11.537], [8.029, 10.302, -11.517], [4.028, 10.302, -11.517], [8.042, 1.974, -11.445], [4.009, 1.973, -11.442], [2.014, 3.963, -11.263], [2.017, 10.062, -10.061], [6.03, 10.078, -10.039], [6.029, 6.018, -10.027], [2.017, 6.137, -9.964], [6.029, 2.029, -9.974], [2.014, 1.881, -9.841], [6.028, 8.048, -8.637], [6.027, 0.031, -8.565], [6.026, 4.019, -8.561], [2.015, 8.115, -8.553], [2.014, 4.012, -8.461], [2.013, 11.952, -8.464], [8.005, 8.031, -7.146], [4.048, 8.033, -7.146], [4.052, 12.029, -7.099], [8.002, 4.03, -7.1], [8.0, 12.028, -7.099], [4.049, 4.031, -7.097], [4.018, 2.011, -5.682], [4.018, 6.034, -5.684], [4.02, 10.026, -5.68], [-0.002, 2.01, -5.682], [-0.002, 6.032, -5.685], [-0.005, 10.025, -5.68], [6.02, 10.033, -4.257], [6.02, 2.007, -4.257], [6.02, 6.02, -4.257], [2.007, 10.033, -4.257], [2.007, 2.007, -4.257], [2.007, 6.02, -4.257], [6.02, 12.04, -2.838], [6.02, 4.013, -2.838], [6.02, 8.027, -2.838], [2.007, 12.04, -2.838], [2.007, 4.013, -2.838], [2.007, 8.027, -2.838], [0.0, 8.027, -1.419], [0.0, 0.0, -1.419], [0.0, 4.013, -1.419], [4.013, 8.027, -1.419], [4.013, 0.0, -1.419], [4.013, 4.013, -1.419], [0.0, 10.033, 0.0], [0.0, 2.007, 0.0], [0.0, 6.02, 0.0], [4.013, 10.033, 0.0], [4.013, 2.007, 0.0], [4.013, 6.02, 0.0], [2.007, 6.02, 1.419], [2.007, 10.033, 1.419], [2.007, 2.007, 1.419], [6.02, 6.02, 1.419], [6.02, 10.033, 1.419], [6.02, 2.007, 1.419], [2.007, 8.027, 2.838], [2.007, 12.04, 2.838], [2.007, 4.013, 2.838], [6.02, 8.027, 2.838], [6.02, 12.04, 2.838], [6.02, 4.013, 2.838], [4.013, 4.013, 4.257], [4.013, 8.027, 4.257], [4.013, 0.0, 4.257], [8.027, 4.013, 4.257], [8.027, 8.027, 4.257], [8.027, 0.0, 4.257], [4.041, 6.029, 5.676], [4.037, 10.034, 5.712], [4.041, 1.996, 5.677], [7.994, 6.029, 5.676], [7.997, 10.034, 5.712], [7.991, 1.996, 5.678], [2.001, 1.908, 7.041], [2.004, 6.014, 7.037], [2.003, 10.108, 7.124], [6.017, 6.013, 7.137], [6.014, 2.026, 7.14], [6.016, 10.043, 7.201], [2.0, 3.877, 8.413], [6.013, 4.022, 8.548], [6.014, 8.017, 8.598], [6.011, 0.031, 8.609], [2.001, 8.136, 8.543], [1.998, 12.056, 8.632], [1.994, 5.954, 9.839], [3.994, 3.963, 10.015], [-0.002, 3.962, 10.017], [4.01, 0.259, 10.084], [8.01, 0.259, 10.084], [4.024, 7.78, 10.106], [7.994, 7.778, 10.109], [3.994, 10.056, 11.687], [8.022, 10.056, 11.688], [1.994, 11.989, 11.845], [6.007, 11.979, 11.839], [6.008, 8.117, 11.852], [6.006, 4.038, 11.9], [1.995, 8.13, 11.914], [1.993, 3.98, 11.938], [3.943, 5.885, 11.929], [0.042, 5.886, 11.93], [4.023, 2.142, 11.961], [7.992, 2.143, 11.961], [6.007, 10.048, 13.775], [1.994, 10.058, 13.789], [6.006, 6.1, 13.845], [4.001, 0.091, 13.852], [8.011, 0.09, 13.852], [4.005, 7.957, 13.856], [8.008, 7.957, 13.856], [1.994, 1.927, 13.879], [6.007, 1.938, 13.88], [3.996, 4.024, 13.906], [8.018, 4.025, 13.906], [1.993, 6.109, 13.908], [8.008, 5.911, 15.856], [4.008, 5.91, 15.856], [1.995, 11.907, 15.829], [6.007, 11.906, 15.825], [8.013, 2.13, 15.838], [4.004, 2.13, 15.838], [1.995, 8.174, 15.82], [6.008, 8.167, 15.812], [1.995, 4.023, 15.87], [6.007, 4.024, 15.863], [4.003, 10.042, 15.817], [8.012, 10.043, 15.818], [8.014, 4.016, 17.827], [4.002, 4.015, 17.829], [1.996, 10.035, 17.802], [6.008, 10.034, 17.801], [8.013, 0.091, 17.806], [4.002, 0.09, 17.806], [1.995, 6.11, 17.825], [6.007, 6.109, 17.824], [8.014, 7.954, 17.81], [4.001, 7.954, 17.81], [1.994, 1.935, 17.821], [6.007, 1.935, 17.822], [8.015, 5.887, 19.801], [4.004, 5.886, 19.804], [2.003, 11.931, 19.772], [6.003, 11.93, 19.772], [8.017, 2.154, 19.812], [4.003, 2.146, 19.819], [1.999, 8.15, 19.792], [6.008, 8.149, 19.792], [1.998, 4.023, 19.815], [6.007, 4.022, 19.816], [4.003, 10.044, 19.768], [8.016, 10.042, 19.761]]}, "structure_relaxed_in_r2scan": {"lattice_angstrom": [[8.027, 0.0, 0.0], [0.0, 12.04, 0.0], [-2.025, -4.023, 37.056]], "species": ["Al", "Al", "Al", "Al", "Al", "Al", "Al", "Al", "Al", "Al", "Al", "Al", "Ti", "Ti", "Ti", "Ti", "Al", "Ti", "Al", "Ti", "Ti", "Ti", "Al", "Al", "Ge", "Ge", "Ge", "Ge", "Ge", "Ge", "Ti", "Ge", "Ge", "Ge", "Ge", "Ge", "Ge", "Ge", "Ge", "Ge", "Ge", "Ge", "Ge", "Ge", "Ge", "Ge", "Ge", "Ge", "Ge", "Ge", "Ge", "Ge", "Ge", "Ge", "Ge", "Ge", "Ge", "Ge", "Ge", "Ge", "Ge", "Ge", "Ge", "Ge", "Ge", "Ge", "Ge", "Ge", "Ge", "Ge", "Ge", "Ge", "Ge", "Ge", "Ge", "Ge", "Ge", "Ge", "Ge", "Ge", "Ge", "Ge", "Ge", "Ge", "Ge", "Ge", "Ge", "Ge", "Ge", "Ge", "Ge", "Ge", "Ge", "Ge", "Ge", "Ge", "Ge", "Ge", "Ge", "Ge", "Ge", "Ge", "Ge", "Ge", "Ge", "Ge", "Ge", "Ge", "Ge", "Ge", "Ge", "Ge", "Ge", "Ge", "Ge", "Ti", "Ge", "Ge", "Ge", "Ge", "Ge", "Ge", "Al", "Al", "Ti", "Ti", "Ti", "Al", "Ti", "Al", "Ti", "Ti", "Ti", "Ti", "Al", "Al", "Al", "Al", "Al", "Al", "Al", "Al", "Al", "Al", "Al", "Al", "Ti", "Ti", "Ti", "Ti", "Ti", "Ti", "Ti", "Ti", "Al", "Al", "Al", "Al", "Al", "Al", "Al", "Al", "Al", "Al", "Al", "Al", "Al", "Al", "Al", "Al", "Ti", "Ti", "Ti", "Ti", "Ti", "Ti", "Ti", "Ti", "Al", "Al", "Al", "Al"], "cartesian_positions_angstrom": [[2.012, 4.097, -15.336], [4.017, 2.038, -15.327], [8.034, 2.038, -15.327], [6.026, 12.0, -15.306], [2.013, 11.979, -15.301], [8.027, 5.966, -15.254], [4.024, 5.965, -15.254], [4.018, 10.122, -15.255], [8.034, 10.122, -15.257], [6.026, 4.091, -15.24], [2.013, 8.049, -15.194], [6.025, 8.046, -15.179], [4.039, 0.158, -13.402], [8.013, 0.158, -13.403], [0.08, 3.871, -13.352], [3.945, 3.871, -13.352], [2.013, 1.968, -13.37], [2.013, 6.14, -13.322], [6.026, 2.045, -13.348], [6.025, 6.131, -13.243], [2.012, 9.96, -13.245], [6.025, 9.982, -13.247], [8.039, 8.049, -13.088], [4.013, 8.05, -13.087], [7.99, 5.716, -11.534], [4.061, 5.715, -11.533], [8.025, 10.356, -11.509], [4.026, 10.355, -11.509], [8.043, 1.93, -11.44], [4.007, 1.928, -11.44], [2.012, 3.941, -11.258], [2.012, 10.04, -10.074], [6.026, 10.068, -10.041], [6.025, 6.043, -10.025], [2.012, 6.133, -9.97], [6.025, 2.042, -9.965], [2.012, 1.868, -9.825], [6.023, 8.052, -8.615], [6.024, 0.031, -8.569], [6.023, 4.034, -8.562], [2.01, 8.104, -8.54], [2.011, 4.014, -8.474], [2.01, 11.929, -8.463], [8.001, 8.034, -7.132], [4.045, 8.034, -7.132], [4.051, 12.018, -7.099], [8.004, 4.045, -7.106], [7.995, 12.018, -7.099], [4.043, 4.045, -7.106], [4.015, 2.014, -5.695], [4.014, 6.034, -5.68], [4.016, 10.024, -5.678], [-0.0, 2.014, -5.695], [0.0, 6.034, -5.68], [-0.001, 10.024, -5.678], [6.02, 10.033, -4.257], [6.02, 2.007, -4.257], [6.02, 6.02, -4.257], [2.007, 10.033, -4.257], [2.007, 2.007, -4.257], [2.007, 6.02, -4.257], [6.02, 12.04, -2.838], [6.02, 4.013, -2.838], [6.02, 8.027, -2.838], [2.007, 12.04, -2.838], [2.007, 4.013, -2.838], [2.007, 8.027, -2.838], [0.0, 8.027, -1.419], [0.0, 0.0, -1.419], [0.0, 4.013, -1.419], [4.013, 8.027, -1.419], [4.013, 0.0, -1.419], [4.013, 4.013, -1.419], [0.0, 10.033, 0.0], [0.0, 2.007, 0.0], [0.0, 6.02, 0.0], [4.013, 10.033, 0.0], [4.013, 2.007, 0.0], [4.013, 6.02, 0.0], [2.007, 6.02, 1.419], [2.007, 10.033, 1.419], [2.007, 2.007, 1.419], [6.02, 6.02, 1.419], [6.02, 10.033, 1.419], [6.02, 2.007, 1.419], [2.007, 8.027, 2.838], [2.007, 12.04, 2.838], [2.007, 4.013, 2.838], [6.02, 8.027, 2.838], [6.02, 12.04, 2.838], [6.02, 4.013, 2.838], [4.013, 4.013, 4.257], [4.013, 8.027, 4.257], [4.013, 0.0, 4.257], [8.027, 4.013, 4.257], [8.027, 8.027, 4.257], [8.027, 0.0, 4.257], [4.036, 6.039, 5.681], [4.039, 10.036, 5.702], [4.044, 1.988, 5.678], [7.997, 6.039, 5.68], [7.996, 10.036, 5.702], [7.989, 1.988, 5.678], [2.002, 1.893, 7.042], [2.002, 6.012, 7.05], [2.004, 10.103, 7.113], [6.016, 6.033, 7.137], [6.016, 2.036, 7.147], [6.017, 10.054, 7.185], [1.999, 3.87, 8.404], [6.012, 4.044, 8.546], [6.013, 8.045, 8.598], [6.013, 0.027, 8.614], [2.0, 8.132, 8.545], [1.999, 12.037, 8.648], [1.999, 5.943, 9.836], [3.993, 3.927, 10.018], [0.004, 3.927, 10.018], [4.013, 0.316, 10.084], [8.01, 0.313, 10.084], [4.049, 7.713, 10.111], [7.974, 7.714, 10.11], [3.997, 10.049, 11.664], [8.023, 10.049, 11.665], [1.996, 11.961, 11.822], [6.01, 11.981, 11.823], [6.011, 8.13, 11.821], [6.01, 4.041, 11.925], [1.996, 8.138, 11.895], [1.996, 3.967, 11.947], [3.93, 5.868, 11.93], [0.063, 5.87, 11.929], [4.022, 2.156, 11.98], [7.998, 2.155, 11.979], [6.009, 10.045, 13.756], [1.995, 10.046, 13.77], [6.009, 6.089, 13.817], [4.001, 0.08, 13.833], [8.017, 0.08, 13.832], [4.007, 7.964, 13.829], [8.011, 7.963, 13.83], [1.996, 1.937, 13.879], [6.009, 1.957, 13.883], [4.001, 4.036, 13.904], [8.018, 4.036, 13.904], [1.996, 6.096, 13.913], [8.011, 5.928, 15.847], [4.007, 5.928, 15.847], [1.994, 11.907, 15.824], [6.009, 11.916, 15.81], [8.018, 2.126, 15.818], [3.999, 2.126, 15.816], [1.996, 8.167, 15.814], [6.008, 8.156, 15.794], [1.997, 4.022, 15.865], [6.008, 4.028, 15.856], [4.004, 10.037, 15.807], [8.012, 10.037, 15.808], [8.014, 4.018, 17.828], [4.002, 4.014, 17.83], [1.995, 10.037, 17.806], [6.008, 10.034, 17.803], [8.014, 0.077, 17.802], [4.003, 0.073, 17.803], [1.996, 6.098, 17.831], [6.007, 6.093, 17.83], [8.012, 7.968, 17.81], [4.004, 7.971, 17.814], [1.998, 1.948, 17.823], [6.006, 1.95, 17.819], [8.015, 5.887, 19.809], [4.002, 5.895, 19.823], [2.0, 11.947, 19.786], [6.004, 11.947, 19.786], [8.014, 2.146, 19.82], [4.002, 2.136, 19.839], [1.992, 8.145, 19.816], [6.01, 8.146, 19.818], [1.997, 4.017, 19.825], [6.005, 4.017, 19.825], [4.003, 10.047, 19.777], [8.013, 10.041, 19.768]]}}, {"contact_face": "(010)", "contact_strains_percent": [2.5, 0.6], "area_angstrom2": 80.5, "formula": "Al45Ge75Ti28", "electron_barrier_eV": 0.38, "hole_barrier_eV": 0.27, "interface_energy_J_per_m2": 1.04, "rough_electron_barriers_at_the_semiconductors_upper_and_lower_faces_from_the_field_in_its_middle_eV": [0.49, 0.27], "depth_of_the_deepest_atom_whose_bonding_differs_from_the_bulks_angstrom": 4.5, "k_mesh": [4, 4, 1], "largest_force_eV_per_angstrom": 0.103, "relaxation_settled": true, "thickest_mixed_layer_angstrom": 0.8, "contact_atoms": 73, "contact_atoms_over_3.6_angstrom_from_the_semiconductors": 50, "structure_from_the_learned_potential": {"lattice_angstrom": [[4.013, 8.027, 0.0], [-8.027, 4.013, 0.0], [3.581, 1.61, 35.441]], "species": ["Ti", "Ti", "Ti", "Ti", "Ti", "Al", "Al", "Al", "Al", "Al", "Al", "Al", "Al", "Al", "Al", "Ti", "Ti", "Ti", "Ti", "Ti", "Ge", "Ge", "Ge", "Ge", "Ti", "Ge", "Ge", "Ti", "Ge", "Ge", "Ge", "Ge", "Ge", "Ge", "Ge", "Ge", "Ge", "Ge", "Ge", "Ge", "Ge", "Ge", "Ge", "Ge", "Ge", "Ge", "Ge", "Ge", "Ge", "Ge", "Ge", "Ge", "Ge", "Ge", "Ge", "Ge", "Ge", "Ge", "Ge", "Ge", "Ge", "Ge", "Ge", "Ge", "Ge", "Ge", "Ge", "Ge", "Ge", "Ge", "Ge", "Ge", "Ge", "Ge", "Ge", "Ge", "Ge", "Ge", "Ge", "Ge", "Ge", "Ge", "Ge", "Ge", "Ge", "Ge", "Ge", "Ge", "Ge", "Ge", "Ge", "Ti", "Ge", "Ge", "Ge", "Ge", "Ge", "Ge", "Al", "Al", "Al", "Ti", "Al", "Al", "Ti", "Ti", "Ti", "Ti", "Al", "Al", "Al", "Al", "Al", "Al", "Al", "Al", "Al", "Al", "Ti", "Ti", "Ti", "Ti", "Ti", "Al", "Al", "Al", "Al", "Al", "Al", "Al", "Al", "Al", "Al", "Ti", "Ti", "Ti", "Ti", "Ti", "Al", "Al", "Al", "Al", "Al", "Al", "Al", "Al", "Al", "Al"], "cartesian_positions_angstrom": [[-2.884, 10.368, -14.667], [-0.484, 7.168, -14.666], [-1.376, 1.545, -14.65], [1.898, 3.935, -14.679], [-3.756, 4.751, -14.655], [-3.351, 7.605, -14.493], [-0.883, 4.318, -14.49], [-6.575, 5.186, -14.486], [2.306, 6.72, -14.486], [-0.119, 9.968, -14.481], [3.873, 7.956, -12.812], [-2.569, 3.194, -12.715], [-1.667, 8.754, -12.688], [0.798, 5.42, -12.696], [-4.989, 6.405, -12.694], [-2.085, 6.003, -12.582], [-5.511, 3.613, -12.397], [1.192, 8.247, -12.322], [-4.376, 9.372, -12.212], [0.171, 2.498, -12.196], [-0.064, 10.074, -10.911], [-0.939, 4.439, -10.901], [-3.463, 7.379, -10.835], [-0.475, 6.959, -10.65], [-3.678, 4.752, -10.5], [-6.107, 5.948, -10.265], [2.021, 5.982, -10.198], [3.946, 7.95, -10.148], [-2.453, 9.981, -10.078], [-1.751, 1.901, -10.024], [1.99, 3.959, -8.697], [-6.038, 4.062, -8.535], [-1.951, 7.963, -8.673], [-1.952, 3.966, -8.567], [2.045, 7.88, -8.432], [-4.011, 8.005, -7.216], [-4.003, 4.027, -7.134], [0.057, 4.023, -7.143], [-0.022, 8.049, -7.108], [-7.988, 4.019, -6.994], [0.002, 10.047, -5.688], [-4.02, 6.048, -5.71], [-4.0, 9.964, -5.691], [-0.003, 2.061, -5.663], [0.001, 6.023, -5.694], [2.007, 6.02, -4.257], [-2.007, 2.007, -4.257], [-2.007, 6.02, -4.257], [-2.007, 10.033, -4.257], [-6.02, 6.02, -4.257], [2.007, 8.027, -2.838], [-2.007, 4.013, -2.838], [-2.007, 8.027, -2.838], [-6.02, 4.013, -2.838], [-6.02, 8.027, -2.838], [-4.013, 8.027, -1.419], [0.0, 0.0, -1.419], [0.0, 4.013, -1.419], [0.0, 8.027, -1.419], [-4.013, 4.013, -1.419], [-4.013, 10.033, 0.0], [0.0, 2.007, 0.0], [0.0, 6.02, 0.0], [0.0, 10.033, 0.0], [-4.013, 6.02, 0.0], [-2.007, 6.02, 1.419], [-2.007, 10.033, 1.419], [-6.02, 6.02, 1.419], [2.007, 6.02, 1.419], [-2.007, 2.007, 1.419], [-2.007, 8.027, 2.838], [-6.02, 4.013, 2.838], [-6.02, 8.027, 2.838], [2.007, 8.027, 2.838], [-2.007, 4.013, 2.838], [0.0, 4.013, 4.257], [0.0, 8.027, 4.257], [-4.013, 4.013, 4.257], [-4.013, 8.027, 4.257], [0.0, 0.0, 4.257], [0.023, 6.041, 5.719], [0.145, 10.036, 5.755], [-3.991, 6.031, 5.694], [-4.051, 10.02, 5.62], [0.058, 1.993, 5.712], [-2.029, 6.882, 6.935], [2.054, 5.989, 7.163], [-5.962, 5.955, 7.188], [-2.02, 9.387, 6.82], [-1.801, 2.056, 7.35], [-5.962, 7.972, 8.693], [-0.105, 6.306, 8.817], [2.492, 7.919, 8.71], [-6.231, 4.438, 9.183], [-2.591, 9.797, 9.145], [0.124, 9.049, 9.126], [-0.614, 3.653, 9.081], [-2.803, 6.667, 9.3], [-2.178, 2.349, 10.843], [-4.539, 5.486, 10.837], [-3.92, 11.252, 10.849], [0.637, 1.983, 11.021], [1.062, 4.857, 10.94], [-1.326, 7.929, 10.978], [-0.929, 10.728, 11.024], [-4.142, 8.374, 10.883], [1.399, 7.593, 11.106], [-1.694, 5.128, 11.078], [-5.743, 7.16, 12.855], [-3.363, 3.951, 12.888], [-6.183, 4.348, 12.899], [3.045, 8.792, 12.914], [-2.577, 9.576, 12.89], [2.662, 5.96, 12.904], [-0.531, 3.563, 12.949], [-2.972, 6.762, 12.924], [0.242, 9.181, 12.981], [-0.161, 6.369, 12.992], [1.469, 7.566, 14.81], [-0.96, 10.788, 14.783], [0.666, 1.947, 14.775], [-1.775, 5.147, 14.808], [-4.176, 8.368, 14.769], [-2.155, 2.349, 15.0], [-4.573, 5.562, 14.97], [1.058, 4.75, 14.989], [-1.367, 7.976, 14.986], [-3.759, 11.178, 14.973], [0.247, 9.174, 16.83], [-6.173, 4.357, 16.822], [-0.549, 3.552, 16.828], [-2.968, 6.768, 16.824], [2.66, 5.959, 16.831], [3.063, 8.761, 17.025], [-3.366, 3.959, 17.018], [-5.768, 7.167, 17.016], [-0.155, 6.37, 17.027], [-2.563, 9.574, 17.017], [-2.152, 2.35, 18.887], [-4.571, 5.563, 18.899], [1.05, 4.764, 18.89], [-1.361, 7.975, 18.894], [-3.753, 11.17, 18.896], [0.655, 1.947, 18.888], [-1.76, 5.167, 18.889], [-4.174, 8.366, 18.898], [1.456, 7.568, 18.915], [-0.945, 10.775, 18.892]]}, "structure_relaxed_in_r2scan": {"lattice_angstrom": [[4.013, 8.027, 0.0], [-8.027, 4.013, 0.0], [3.581, 1.603, 35.422]], "species": ["Ti", "Ti", "Ti", "Ti", "Ti", "Al", "Al", "Al", "Al", "Al", "Al", "Al", "Al", "Al", "Al", "Ti", "Ti", "Ti", "Ti", "Ti", "Ge", "Ge", "Ge", "Ge", "Ti", "Ge", "Ge", "Ti", "Ge", "Ge", "Ge", "Ge", "Ge", "Ge", "Ge", "Ge", "Ge", "Ge", "Ge", "Ge", "Ge", "Ge", "Ge", "Ge", "Ge", "Ge", "Ge", "Ge", "Ge", "Ge", "Ge", "Ge", "Ge", "Ge", "Ge", "Ge", "Ge", "Ge", "Ge", "Ge", "Ge", "Ge", "Ge", "Ge", "Ge", "Ge", "Ge", "Ge", "Ge", "Ge", "Ge", "Ge", "Ge", "Ge", "Ge", "Ge", "Ge", "Ge", "Ge", "Ge", "Ge", "Ge", "Ge", "Ge", "Ge", "Ge", "Ge", "Ge", "Ge", "Ge", "Ge", "Ti", "Ge", "Ge", "Ge", "Ge", "Ge", "Ge", "Al", "Al", "Al", "Ti", "Al", "Al", "Ti", "Ti", "Ti", "Ti", "Al", "Al", "Al", "Al", "Al", "Al", "Al", "Al", "Al", "Al", "Ti", "Ti", "Ti", "Ti", "Ti", "Al", "Al", "Al", "Al", "Al", "Al", "Al", "Al", "Al", "Al", "Ti", "Ti", "Ti", "Ti", "Ti", "Al", "Al", "Al", "Al", "Al", "Al", "Al", "Al", "Al", "Al"], "cartesian_positions_angstrom": [[-2.897, 10.377, -14.652], [-0.497, 7.161, -14.648], [-1.379, 1.54, -14.651], [1.899, 3.939, -14.688], [-3.766, 4.757, -14.639], [-3.352, 7.599, -14.483], [-0.896, 4.314, -14.478], [-6.574, 5.183, -14.448], [2.291, 6.727, -14.451], [-0.13, 9.968, -14.454], [3.857, 7.966, -12.788], [-2.576, 3.196, -12.679], [-1.686, 8.747, -12.66], [0.766, 5.422, -12.681], [-4.997, 6.402, -12.671], [-2.103, 6.006, -12.572], [-5.547, 3.586, -12.328], [1.207, 8.239, -12.231], [-4.414, 9.378, -12.189], [0.17, 2.501, -12.146], [-0.062, 10.082, -10.869], [-0.944, 4.461, -10.864], [-3.517, 7.37, -10.81], [-0.512, 6.982, -10.612], [-3.67, 4.785, -10.456], [-6.104, 5.95, -10.282], [2.011, 5.987, -10.217], [3.942, 7.967, -10.098], [-2.554, 9.918, -10.131], [-1.697, 1.934, -10.056], [1.981, 3.958, -8.716], [-6.031, 4.038, -8.571], [-1.943, 7.974, -8.654], [-1.927, 3.934, -8.535], [2.039, 7.863, -8.422], [-4.019, 8.032, -7.215], [-4.006, 4.013, -7.142], [0.076, 4.02, -7.122], [-0.017, 8.067, -7.101], [-7.984, 4.032, -7.002], [0.01, 10.045, -5.672], [-4.021, 6.056, -5.716], [-3.998, 9.99, -5.691], [-0.007, 2.051, -5.658], [0.001, 6.034, -5.692], [2.007, 6.02, -4.257], [-2.007, 2.007, -4.257], [-2.007, 6.02, -4.257], [-2.007, 10.033, -4.257], [-6.02, 6.02, -4.257], [2.007, 8.027, -2.838], [-2.007, 4.013, -2.838], [-2.007, 8.027, -2.838], [-6.02, 4.013, -2.838], [-6.02, 8.027, -2.838], [-4.013, 8.027, -1.419], [0.0, 0.0, -1.419], [0.0, 4.013, -1.419], [0.0, 8.027, -1.419], [-4.013, 4.013, -1.419], [-4.013, 10.033, 0.0], [0.0, 2.007, 0.0], [0.0, 6.02, 0.0], [0.0, 10.033, 0.0], [-4.013, 6.02, 0.0], [-2.007, 6.02, 1.419], [-2.007, 10.033, 1.419], [-6.02, 6.02, 1.419], [2.007, 6.02, 1.419], [-2.007, 2.007, 1.419], [-2.007, 8.027, 2.838], [-6.02, 4.013, 2.838], [-6.02, 8.027, 2.838], [2.007, 8.027, 2.838], [-2.007, 4.013, 2.838], [0.0, 4.013, 4.257], [0.0, 8.027, 4.257], [-4.013, 4.013, 4.257], [-4.013, 8.027, 4.257], [0.0, 0.0, 4.257], [0.011, 6.048, 5.716], [0.144, 10.039, 5.75], [-4.018, 6.03, 5.664], [-4.039, 10.018, 5.609], [0.044, 1.988, 5.702], [-2.075, 6.872, 6.887], [2.066, 5.97, 7.13], [-5.982, 5.958, 7.152], [-2.011, 9.379, 6.798], [-1.806, 2.016, 7.319], [-5.998, 7.954, 8.681], [-0.082, 6.31, 8.772], [2.477, 7.882, 8.69], [-6.215, 4.438, 9.156], [-2.603, 9.812, 9.128], [0.124, 9.002, 9.117], [-0.652, 3.675, 9.032], [-2.766, 6.657, 9.269], [-2.16, 2.352, 10.832], [-4.507, 5.474, 10.805], [-3.909, 11.288, 10.797], [0.65, 2.016, 10.995], [1.048, 4.853, 10.942], [-1.322, 7.904, 10.96], [-0.907, 10.711, 11.001], [-4.161, 8.393, 10.843], [1.406, 7.574, 11.104], [-1.675, 5.107, 11.092], [-5.736, 7.163, 12.839], [-3.359, 3.938, 12.875], [-6.171, 4.346, 12.863], [3.054, 8.788, 12.892], [-2.569, 9.573, 12.872], [2.675, 5.964, 12.885], [-0.533, 3.546, 12.942], [-2.962, 6.755, 12.897], [0.248, 9.171, 12.962], [-0.156, 6.362, 12.992], [1.479, 7.565, 14.801], [-0.956, 10.788, 14.758], [0.67, 1.94, 14.755], [-1.776, 5.147, 14.795], [-4.166, 8.36, 14.735], [-2.152, 2.343, 14.987], [-4.571, 5.555, 14.948], [1.066, 4.742, 14.97], [-1.362, 7.974, 14.968], [-3.751, 11.171, 14.952], [0.249, 9.173, 16.826], [-6.165, 4.35, 16.811], [-0.548, 3.544, 16.823], [-2.973, 6.762, 16.81], [2.668, 5.947, 16.817], [3.066, 8.756, 17.019], [-3.366, 3.954, 17.017], [-5.777, 7.156, 17.009], [-0.15, 6.363, 17.01], [-2.556, 9.568, 17.003], [-2.154, 2.341, 18.889], [-4.576, 5.555, 18.891], [1.045, 4.756, 18.892], [-1.36, 7.97, 18.881], [-3.755, 11.16, 18.888], [0.646, 1.939, 18.883], [-1.754, 5.16, 18.881], [-4.179, 8.36, 18.882], [1.45, 7.561, 18.901], [-0.944, 10.771, 18.88]]}}, {"contact_face": "(130)", "contact_strains_percent": [0.6, -4.7], "area_angstrom2": 64.4, "formula": "Al34Ge62Ti20", "electron_barrier_eV": 0.48, "hole_barrier_eV": 0.18, "interface_energy_J_per_m2": 0.98, "rough_electron_barriers_at_the_semiconductors_upper_and_lower_faces_from_the_field_in_its_middle_eV": [0.29, 0.66], "depth_of_the_deepest_atom_whose_bonding_differs_from_the_bulks_angstrom": 4.2, "k_mesh": [4, 4, 1], "largest_force_eV_per_angstrom": 0.088, "relaxation_settled": true, "thickest_mixed_layer_angstrom": 1.8, "contact_atoms": 54, "contact_atoms_over_3.6_angstrom_from_the_semiconductors": 30, "structure_from_the_learned_potential": {"lattice_angstrom": [[8.027, 0.0, 0.0], [0.0, 8.027, 0.0], [-0.472, 2.982, 34.133]], "species": ["Ti", "Ti", "Al", "Al", "Ti", "Ti", "Al", "Al", "Al", "Al", "Al", "Al", "Ti", "Ti", "Al", "Al", "Ti", "Ti", "Ge", "Ge", "Ge", "Ge", "Ge", "Ge", "Al", "Ge", "Ge", "Ge", "Ge", "Ge", "Ge", "Ge", "Ge", "Ge", "Ge", "Ge", "Ge", "Ge", "Ge", "Ge", "Ge", "Ge", "Ge", "Ge", "Ge", "Ge", "Ge", "Ge", "Ge", "Ge", "Ge", "Ge", "Ge", "Ge", "Ge", "Ge", "Ge", "Ge", "Ge", "Ge", "Ge", "Ge", "Ge", "Ge", "Ge", "Ge", "Ge", "Ge", "Ge", "Ge", "Ge", "Ge", "Ge", "Ge", "Ge", "Ge", "Ge", "Ge", "Ge", "Ge", "Ti", "Ti", "Al", "Ti", "Ti", "Ge", "Al", "Al", "Al", "Al", "Al", "Al", "Ti", "Ti", "Al", "Al", "Ti", "Ti", "Al", "Al", "Al", "Al", "Al", "Al", "Ti", "Ti", "Al", "Al", "Ti", "Ti", "Al", "Al", "Al", "Al", "Al", "Al"], "cartesian_positions_angstrom": [[-1.543, 0.234, -14.117], [2.466, 0.239, -14.111], [-1.562, 2.857, -14.025], [2.484, 2.861, -14.028], [-1.544, 5.457, -13.891], [2.467, 5.458, -13.853], [4.488, 6.868, -12.72], [0.458, 6.861, -12.634], [4.487, 4.173, -12.473], [0.446, 4.139, -12.604], [0.449, 1.412, -12.674], [4.484, 1.444, -12.653], [-1.455, 2.762, -11.264], [2.362, 2.815, -11.292], [6.699, 5.369, -10.908], [2.304, 5.41, -10.947], [-1.659, -0.005, -11.09], [2.592, 0.007, -11.135], [0.576, 1.436, -10.107], [4.412, 1.871, -10.141], [4.498, 6.257, -10.111], [0.514, 6.937, -9.704], [6.172, 3.902, -8.684], [2.113, 3.8, -8.811], [6.864, 9.497, -8.336], [3.284, 8.052, -6.808], [0.16, 4.081, -7.222], [4.067, 4.042, -7.279], [4.861, 0.038, -8.599], [0.717, -0.087, -7.178], [3.985, 5.978, -5.688], [3.985, 2.097, -5.68], [0.041, 6.046, -5.711], [0.02, 2.025, -5.765], [6.02, 2.007, -4.257], [6.02, 6.02, -4.257], [2.007, 2.007, -4.257], [2.007, 6.02, -4.257], [6.02, 4.013, -2.838], [6.02, 8.027, -2.838], [2.007, 4.013, -2.838], [2.007, 8.027, -2.838], [0.0, 0.0, -1.419], [0.0, 4.013, -1.419], [4.013, 0.0, -1.419], [4.013, 4.013, -1.419], [0.0, 2.007, 0.0], [0.0, 6.02, 0.0], [4.013, 2.007, 0.0], [4.013, 6.02, 0.0], [2.007, 6.02, 1.419], [2.007, 2.007, 1.419], [6.02, 6.02, 1.419], [6.02, 2.007, 1.419], [2.007, 8.027, 2.838], [2.007, 4.013, 2.838], [6.02, 8.027, 2.838], [6.02, 4.013, 2.838], [4.013, 4.013, 4.257], [4.013, 0.0, 4.257], [8.027, 4.013, 4.257], [8.027, 0.0, 4.257], [4.016, 6.018, 5.673], [4.03, 2.009, 5.698], [8.013, 6.018, 5.673], [8.013, 2.009, 5.698], [2.0, 6.008, 7.066], [6.013, 6.009, 7.106], [2.007, 2.022, 7.111], [6.021, 2.016, 7.177], [1.999, 8.014, 8.492], [6.012, 7.994, 8.586], [2.003, 4.033, 8.557], [6.015, 4.05, 8.63], [3.936, 7.423, 10.007], [0.054, 7.419, 10.005], [0.052, 4.806, 10.022], [3.942, 4.808, 10.026], [7.998, 2.054, 10.512], [4.011, 2.056, 10.512], [6.003, 3.566, 11.442], [1.989, 3.486, 11.474], [1.992, 6.082, 11.601], [6.003, 0.606, 11.602], [1.989, 0.667, 11.637], [6.008, 6.09, 11.707], [4.009, 2.058, 13.065], [7.998, 2.058, 13.065], [-0.004, 7.38, 13.067], [3.986, 7.381, 13.068], [3.985, 4.65, 13.109], [-0.003, 4.65, 13.109], [1.994, 6.057, 14.337], [6.005, 6.055, 14.367], [6.006, 0.639, 14.451], [1.993, 0.64, 14.461], [1.991, 3.25, 14.556], [6.006, 3.256, 14.561], [8.017, 4.654, 15.827], [3.994, 4.652, 15.827], [8.013, 1.936, 15.884], [3.999, 1.935, 15.881], [8.018, 7.255, 15.914], [3.994, 7.255, 15.92], [6.01, 0.628, 17.2], [1.993, 0.628, 17.204], [6.01, 3.238, 17.287], [1.993, 3.237, 17.287], [6.004, 5.852, 17.365], [1.996, 5.851, 17.373], [8.016, 7.251, 18.668], [3.998, 7.252, 18.686], [8.013, 4.541, 18.673], [4.001, 4.538, 18.679], [8.018, 1.815, 18.759], [4.0, 1.817, 18.729]]}, "structure_relaxed_in_r2scan": {"lattice_angstrom": [[8.027, 0.0, 0.0], [0.0, 8.027, 0.0], [-0.449, 3.01, 34.226]], "species": ["Ti", "Ti", "Al", "Al", "Ti", "Ti", "Al", "Al", "Al", "Al", "Al", "Al", "Ti", "Ti", "Al", "Al", "Ti", "Ti", "Ge", "Ge", "Ge", "Ge", "Ge", "Ge", "Al", "Ge", "Ge", "Ge", "Ge", "Ge", "Ge", "Ge", "Ge", "Ge", "Ge", "Ge", "Ge", "Ge", "Ge", "Ge", "Ge", "Ge", "Ge", "Ge", "Ge", "Ge", "Ge", "Ge", "Ge", "Ge", "Ge", "Ge", "Ge", "Ge", "Ge", "Ge", "Ge", "Ge", "Ge", "Ge", "Ge", "Ge", "Ge", "Ge", "Ge", "Ge", "Ge", "Ge", "Ge", "Ge", "Ge", "Ge", "Ge", "Ge", "Ge", "Ge", "Ge", "Ge", "Ge", "Ge", "Ti", "Ti", "Al", "Ti", "Ti", "Ge", "Al", "Al", "Al", "Al", "Al", "Al", "Ti", "Ti", "Al", "Al", "Ti", "Ti", "Al", "Al", "Al", "Al", "Al", "Al", "Ti", "Ti", "Al", "Al", "Ti", "Ti", "Al", "Al", "Al", "Al", "Al", "Al"], "cartesian_positions_angstrom": [[-1.575, 0.214, -14.185], [2.444, 0.214, -14.176], [-1.583, 2.842, -14.058], [2.458, 2.841, -14.068], [-1.566, 5.446, -13.942], [2.442, 5.439, -13.911], [4.459, 6.869, -12.785], [0.433, 6.851, -12.66], [4.467, 4.172, -12.517], [0.414, 4.132, -12.649], [0.427, 1.401, -12.716], [4.457, 1.445, -12.691], [-1.476, 2.758, -11.28], [2.337, 2.818, -11.312], [6.696, 5.35, -10.887], [2.248, 5.408, -10.987], [-1.679, -0.017, -11.165], [2.543, -0.018, -11.232], [0.562, 1.423, -10.154], [4.386, 1.817, -10.188], [4.456, 6.257, -10.205], [0.503, 6.94, -9.735], [6.199, 3.844, -8.646], [2.085, 3.764, -8.819], [6.82, 9.431, -8.404], [3.258, 8.051, -6.804], [0.163, 4.078, -7.193], [4.06, 4.02, -7.285], [4.821, -0.001, -8.622], [0.677, -0.041, -7.143], [3.98, 5.965, -5.695], [3.982, 2.088, -5.677], [0.046, 6.054, -5.697], [0.057, 2.04, -5.7], [6.02, 2.007, -4.257], [6.02, 6.02, -4.257], [2.007, 2.007, -4.257], [2.007, 6.02, -4.257], [6.02, 4.013, -2.838], [6.02, 8.027, -2.838], [2.007, 4.013, -2.838], [2.007, 8.027, -2.838], [0.0, 0.0, -1.419], [0.0, 4.013, -1.419], [4.013, 0.0, -1.419], [4.013, 4.013, -1.419], [0.0, 2.007, 0.0], [0.0, 6.02, 0.0], [4.013, 2.007, 0.0], [4.013, 6.02, 0.0], [2.007, 6.02, 1.419], [2.007, 2.007, 1.419], [6.02, 6.02, 1.419], [6.02, 2.007, 1.419], [2.007, 8.027, 2.838], [2.007, 4.013, 2.838], [6.02, 8.027, 2.838], [6.02, 4.013, 2.838], [4.013, 4.013, 4.257], [4.013, 0.0, 4.257], [8.027, 4.013, 4.257], [8.027, 0.0, 4.257], [4.019, 6.019, 5.664], [4.029, 2.009, 5.706], [8.01, 6.018, 5.664], [8.007, 2.009, 5.704], [2.001, 6.005, 7.042], [6.014, 6.016, 7.1], [2.003, 2.028, 7.115], [6.019, 2.024, 7.191], [2.0, 8.006, 8.46], [6.013, 7.989, 8.575], [1.999, 4.044, 8.518], [6.015, 4.069, 8.601], [3.929, 7.371, 9.945], [0.068, 7.368, 9.944], [0.063, 4.818, 9.986], [3.93, 4.82, 9.994], [7.994, 2.04, 10.539], [4.018, 2.042, 10.538], [6.009, 3.568, 11.434], [1.991, 3.487, 11.455], [1.995, 6.064, 11.608], [6.004, 0.551, 11.572], [1.994, 0.628, 11.605], [6.007, 6.067, 11.726], [4.02, 2.068, 13.058], [7.995, 2.068, 13.058], [-0.001, 7.377, 13.054], [3.987, 7.379, 13.058], [3.987, 4.651, 13.103], [0.001, 4.651, 13.106], [1.993, 6.08, 14.35], [6.006, 6.072, 14.379], [6.005, 0.658, 14.451], [1.994, 0.663, 14.452], [1.992, 3.274, 14.557], [6.007, 3.28, 14.571], [8.018, 4.67, 15.835], [3.996, 4.669, 15.837], [8.013, 1.946, 15.895], [3.999, 1.948, 15.896], [8.018, 7.267, 15.926], [3.995, 7.269, 15.927], [6.011, 0.634, 17.218], [1.99, 0.636, 17.222], [6.009, 3.247, 17.304], [1.991, 3.246, 17.302], [6.003, 5.859, 17.391], [1.999, 5.862, 17.395], [8.014, 7.264, 18.699], [4.002, 7.264, 18.72], [8.016, 4.549, 18.707], [4.001, 4.544, 18.707], [8.011, 1.82, 18.787], [4.002, 1.82, 18.75]]}}], "notes_on_the_results": {"notes": ["at electron barriers under 0.28 eV the Fermi level is inside r²SCAN's own conduction band, whose electrons may hold the barrier up", "at hole barriers under 0.02 eV the Fermi level is inside r²SCAN's own valence band, whose holes may hold the barrier up", "in 1 of its 4 cells the two crystals have mixed, so the interface isn't abrupt: the barrier there is that of the mixed layer found, and not of the contact's own crystal and face, and the interface energy includes the heat of that reaction, as far as this thin cell and short search let it go", "the search could add or remove atoms at the chemical potentials given, as if from a reservoir, and the interface energy includes what that gained; had the two crystals been their only source, with pure elements left over, the same cells would give 1.26 J/m², or less if those elements reacted in turn"]}, "run_times": ["structure search with the learned potential PET-MAD, 5 runs (116 to 182 atoms): 455 to 1,192 s each on 16 vCPUs (AMD EPYC, Intel Xeon).", "r²SCAN relaxation in our DFT code, 4 runs (116 to 182 atoms): 79 to 188 s each on 16 vCPUs (AMD EPYC).", "r²SCAN single point in our DFT code (126 atoms): 344 s on 16 vCPUs (AMD EPYC).", "r²SCAN single point in our DFT code (182 atoms): 95 s on 60 vCPUs (AMD EPYC).", "r²SCAN single point in our DFT code, 2 runs (116 to 148 atoms): 164 to 370 s each on 16 vCPUs (AMD EPYC)."]}